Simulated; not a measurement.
{"formula": "YBiTeO6", "space_group": "P-31c", "property": "refractive index and optical absorption", "method": {"name": "r²SCAN by independent particles, moved to HSE06's gap, without excitons, local fields, phonons or spin–orbit coupling", "program": "dft", "known_error": "In our tests on 54 crystals with direct gaps over 1.2 eV, it missed the refractive index measured below the gap by 3% on average, while Abbe numbers were about a quarter too high, and absorption near the edge was often only half the measured."}, "notes": ["If p, d or f levels of Bi and Te form a band edge, spin–orbit coupling mixes them, which can shrink the spread between polarisations.", "The onsets share the error of HSE06's gap. In our tests on 56 compounds of Tl, Pb or Bi, HSE06 without spin–orbit coupling missed the measured gap by 0.5 eV on average, and was usually too wide.", "The remaining notes are on the crystal's structure and ground state.", "With spin–orbit coupling a gap in r²SCAN is usually too narrow, so it needn't be nearer the real one than the gap without."], "caution": "Some of these results are doubtful; see the notes after them.", "values": {"refractive_index_at_long_wavelengths": 2.09, "electronic_permittivity": 4.36, "refractive_index_at_589_nm": 2.15, "refractive_index_at_589_nm_by_polarisation": {"across c": 2.18, "along c": 2.11}, "birefringence_at_long_wavelengths": 0.071, "birefringence_at_589_nm": 0.07, "abbe_number": 22, "onset_of_direct_absorption_at_1_per_μm_eV": 3.63, "onset_above_band_gap_eV": 0.17, "onset_of_direct_absorption_at_10_per_μm_eV": 4.15, "direct_absorption_at_589_nm_per_μm": 0, "efficiency_of_an_ideal_solar_cell_0.5_μm_thick_by_direct_absorption_percent": 0.9}, "structure": {"cell": {"a": 5.591, "c": 9.497}, "sites": [["Y", "2c", "1/3", "2/3", 0.25], ["Bi", "2b", 0, 0, 0], ["Te", "2d", "2/3", "1/3", 0.25], ["O", "12i", 0.0435, 0.3811, 0.6365]], "relaxed_in": "r²SCAN", "starting_structure": "a calculated one from the Alexandria database"}, "ground_state": {"method": "r²SCAN", "program": "dft", "energy_above_hull_meV_per_atom": 94, "magnetic_order": "none"}, "notes_on_the_results": {"notes": ["Every transition is moved up by 0.79 eV, which makes the least direct gap 3.46 eV, as in HSE06. That is also its band gap.", "The transition across r²SCAN's least direct gap, at Γ, is allowed: its Kane energy 2|p|²/m is 1.03 eV, as a mean over polarisations (0.00 across c and 3.1 along c).", "Some polarisation reaches 1 per μm at 3.48 eV, and at 4.07 eV all of them do, a spread of 0.59 eV. By axis, it is first reached at 4.07 eV across c and 3.48 eV along c.", "Up to 10 eV, the mean ε₂, smoothed by 0.1 eV, has peaks of 2.2 at 4.5 eV, 7.1 at 6.0 eV and 5.6 at 7.9 eV.", "Spin–orbit coupling, which is left out, narrows the least direct gap by 0.44 eV, and may move the onsets by as much. A solar cell's efficiency could be far from this one.", "The remaining notes are on the crystal's structure and ground state.", "Without spin–orbit coupling, a wide gap in r²SCAN of an oxide of Bi is typically within about 10% of the measured edge of absorption."]}, "run_times": {"this_property": ["HSE06 single point with band energies (18 atoms, 48 k-points, bands at 1 k-point): 52 s on 16 vCPUs (Intel Xeon).", "r²SCAN single point with independent-particle optics, 2 runs (18 atoms, 75 k-points): 11 s (1 k-point for the optics, 39 empty bands) and 12 min (65 empty bands, k·p interpolation between the k-points) on 4 vCPUs (AMD EPYC).", "Together these used 61 vCPU-minutes."]}}